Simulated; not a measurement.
{"material": "amorphous B₀.₈Ca₀.₂O₁.₄ on 4H-SiC", "family": "amorphous insulators on GaN and silicon carbide", "design": {"channel": "4H-SiC", "host": "B", "guest": "Ca", "share": 0.2, "nitrogen": 0}, "what": "one periodic stack of amorphous B₀.₈Ca₀.₂O₁.₄ and 4H-SiC(0001), with two interfaces", "formula": "Ca10B40C120H24O82Si120", "method": "Quenched from the melt with the learned potential PET-MAD, and partly relaxed in r²SCAN with the channel's inner planes held. The barriers use this stack's line-up, HSE06 edges for the channel, and dielectric-dependent PBE0 edges for the vibrating glass. The channel is two mirrored halves, whose backs are capped with hydrogen and face each other across a gap.", "check_against_measurements": {"summary": "Barriers for holes were compared with 18 photoemission values from three groups, mostly of simple oxides on GaN. A change of insulator within one group's values was 0.63 eV off, against 1.03 eV for predicting no change, but among the metal oxides alone it was hardly better than predicting no change. Barriers for electrons failed the same check (1.6 eV off, no better than no change), and oxynitrides, the interface's own dipole and the other properties are unchecked.", "properties": {"barrier for holes": {"bar": "missed, with an error in a change of 0.63 eV, where 0.5 was allowed and predicting no change gives 1.03", "least_change_taken_as_resolved": "0.65 eV"}}, "failed": {"barrier for electrons": "an error in a change of 1.63 eV, against a bar of 0.50 and 1.60 for predicting no change"}}, "known_limit": "Against 12 measured cases on GaN and SiC, ten of this method's conduction edges were within about 0.8 eV, as often high as low. MgO's was about 3 eV too low, and that of an oxide of Al and Ti 1.5 eV too high. So a change in the barrier for electrons between insulators was no better than predicting none.", "caveats": ["By our own rule, a cell is partly crystallised if its cations' strongest Bragg peak is over half a perfect crystal's. Glassy ones have 0.15 to 0.4 of it, and some lie between.", "The hybrid's gaps of these glasses can miss those of real films by about 2 eV either way. Silica's is 9.9 eV against a measured 8.9 (Afanas'ev and Stesmans, 2000), and MgO's barriers on GaN are 2.3 eV for holes and 0.1 for electrons, against a measured 1.2 and 2.8 (Supardan and colleagues, 2019)."], "quench_ps": 14.1, "partly_crystallised": false, "strongest_bragg_peak_of_the_cations": 0.167, "barriers_ev": {"electrons": 2.098, "holes": 3.39}, "r2scan_gap_at_one_k_point_ev": 2.754, "largest_force_left_ev_angstrom": 0.504, "structure_from_learned_potential": {"lattice_angstrom": [[9.228, 5.328, 0.0], [-9.228, 5.328, 0.0], [0.0, 0.0, 48.871]], "sites_fractional": [["Si", 0.993, 0.4951, 0.562], ["Si", 0.1695, 0.8328, 0.562], ["Si", 0.0014, 0.0035, 0.5616], ["Si", 0.1698, 0.3372, 0.5603], ["Si", 0.337, 0.6672, 0.5603], ["Si", 0.3335, 0.1685, 0.5624], ["Si", 0.5062, 0.5033, 0.5598], ["Si", 0.6667, 0.845, 0.5618], ["Si", 0.5032, 0.0024, 0.5599], ["Si", 0.6679, 0.3317, 0.5598], ["Si", 0.8295, 0.6667, 0.5609], ["Si", 0.8355, 0.1735, 0.559], ["C", 0.1649, 0.6634, 0.5496], ["C", 0.3338, 0.0005, 0.5489], ["C", 0.1672, 0.1683, 0.5484], ["C", 0.3377, 0.5015, 0.5477], ["C", 0.4997, 0.835, 0.5472], ["C", 0.5014, 0.3337, 0.5479], ["C", 0.6684, 0.6759, 0.5482], ["C", 0.8356, 0.0044, 0.5483], ["C", 0.6668, 0.1672, 0.5461], ["C", 0.8326, 0.5022, 0.5476], ["C", 0.0009, 0.8338, 0.5496], ["C", 0.0037, 0.3374, 0.5473], ["Si", 0.1658, 0.6657, 0.5099], ["Si", 0.3333, 0.0001, 0.5098], ["Si", 0.1666, 0.1668, 0.5096], ["Si", 0.3341, 0.5001, 0.5091], ["Si", 0.5001, 0.8334, 0.509], ["Si", 0.5, 0.3329, 0.5094], ["Si", 0.667, 0.6689, 0.5094], ["Si", 0.8337, 0.0006, 0.5094], ["Si", 0.6663, 0.1667, 0.5085], ["Si", 0.8333, 0.5004, 0.5092], ["Si", 0.0002, 0.8333, 0.5099], ["Si", 0.0008, 0.3343, 0.509], ["C", 0.1667, 0.5, 0.4965], ["C", 0.3333, 0.8333, 0.4965], ["C", 0.1667, 1.0, 0.4965], ["C", 0.3333, 0.3333, 0.4965], ["C", 0.5, 0.6667, 0.4965], ["C", 0.5, 0.1667, 0.4965], ["C", 0.6667, 0.5, 0.4965], ["C", 0.8333, 0.8333, 0.4965], ["C", 0.6667, 1.0, 0.4965], ["C", 0.8333, 0.3333, 0.4965], ["C", 0.0, 0.6667, 0.4965], ["C", 0.0, 0.1667, 0.4965], ["Si", 0.1667, 0.5, 0.4577], ["Si", 0.3333, 0.8333, 0.4577], ["Si", 0.1667, 1.0, 0.4577], ["Si", 0.3333, 0.3333, 0.4577], ["Si", 0.5, 0.6667, 0.4577], ["Si", 0.5, 0.1667, 0.4577], ["Si", 0.6667, 0.5, 0.4577], ["Si", 0.8333, 0.8333, 0.4577], ["Si", 0.6667, 1.0, 0.4577], ["Si", 0.8333, 0.3333, 0.4577], ["Si", 0.0, 0.6667, 0.4577], ["Si", 0.0, 0.1667, 0.4577], ["C", 0.1667, 0.6667, 0.4448], ["C", 0.3333, 0.0, 0.4448], ["C", 0.1667, 0.1667, 0.4448], ["C", 0.3333, 0.5, 0.4448], ["C", 0.5, 0.8333, 0.4448], ["C", 0.5, 0.3333, 0.4448], ["C", 0.6667, 0.6667, 0.4448], ["C", 0.8333, 0.0, 0.4448], ["C", 0.6667, 0.1667, 0.4448], ["C", 0.8333, 0.5, 0.4448], ["C", 0.0, 0.8333, 0.4448], ["C", 0.0, 0.3333, 0.4448], ["Si", 0.1667, 0.6667, 0.4062], ["Si", 0.3333, 0.0, 0.4062], ["Si", 0.1667, 0.1667, 0.4062], ["Si", 0.3333, 0.5, 0.4062], ["Si", 0.5, 0.8333, 0.4062], ["Si", 0.5, 0.3333, 0.4062], ["Si", 0.6667, 0.6667, 0.4062], ["Si", 0.8333, 0.0, 0.4062], ["Si", 0.6667, 0.1667, 0.4062], ["Si", 0.8333, 0.5, 0.4062], ["Si", 0.0, 0.8333, 0.4062], ["Si", 0.0, 0.3333, 0.4062], ["C", 1.0, 0.5, 0.3934], ["C", 0.1667, 0.8333, 0.3934], ["C", 0.0, 0.0, 0.3934], ["C", 0.1667, 0.3333, 0.3934], ["C", 0.3333, 0.6667, 0.3934], ["C", 0.3333, 0.1667, 0.3934], ["C", 0.5, 0.5, 0.3934], ["C", 0.6667, 0.8333, 0.3934], ["C", 0.5, 1.0, 0.3934], ["C", 0.6667, 0.3333, 0.3934], ["C", 0.8333, 0.6667, 0.3934], ["C", 0.8333, 0.1667, 0.3934], ["Si", 1.0, 0.5, 0.3547], ["Si", 0.1667, 0.8333, 0.3547], ["Si", 0.0, 0.0, 0.3547], ["Si", 0.1667, 0.3333, 0.3547], ["Si", 0.3333, 0.6667, 0.3547], ["Si", 0.3333, 0.1667, 0.3547], ["Si", 0.5, 0.5, 0.3547], ["Si", 0.6667, 0.8333, 0.3547], ["Si", 0.5, 1.0, 0.3547], ["Si", 0.6667, 0.3333, 0.3547], ["Si", 0.8333, 0.6667, 0.3547], ["Si", 0.8333, 0.1667, 0.3547], ["C", 0.1667, 0.6667, 0.3418], ["C", 0.3333, 0.0, 0.3418], ["C", 0.1667, 0.1667, 0.3418], ["C", 0.3333, 0.5, 0.3418], ["C", 0.5, 0.8333, 0.3418], ["C", 0.5, 0.3333, 0.3418], ["C", 0.6667, 0.6667, 0.3418], ["C", 0.8333, 0.0, 0.3418], ["C", 0.6667, 0.1667, 0.3418], ["C", 0.8333, 0.5, 0.3418], ["C", 0.0, 0.8333, 0.3418], ["C", 0.0, 0.3333, 0.3418], ["H", 0.1667, 0.6667, 0.3199], ["H", 0.3333, 0.0, 0.3199], ["H", 0.1667, 0.1667, 0.3199], ["H", 0.3333, 0.5, 0.3199], ["H", 0.5, 0.8333, 0.3199], ["H", 0.5, 0.3333, 0.3199], ["H", 0.6667, 0.6667, 0.3199], ["H", 0.8333, 0.0, 0.3199], ["H", 0.6667, 0.1667, 0.3199], ["H", 0.8333, 0.5, 0.3199], ["H", 0.0, 0.8333, 0.3199], ["H", 0.0, 0.3333, 0.3199], ["Si", 0.9957, 0.4954, 0.0022], ["Si", 0.1575, 0.8327, 0.9997], ["Si", 0.9961, 0.9935, 1.0], ["Si", 0.1676, 0.3347, 0.9985], ["Si", 0.3329, 0.6688, 0.0004], ["Si", 0.3305, 0.1646, 0.0005], ["Si", 0.4965, 0.4996, 0.997], ["Si", 0.6546, 0.8322, 0.998], ["Si", 0.4943, 0.0065, 0.0002], ["Si", 0.6664, 0.3394, 0.9996], ["Si", 0.8344, 0.6708, 0.0005], ["Si", 0.8335, 0.172, 0.0016], ["C", 0.1636, 0.6669, 0.0118], ["C", 0.3267, 0.9974, 0.0134], ["C", 0.1631, 0.1649, 0.0118], ["C", 0.3322, 0.5015, 0.0123], ["C", 0.4963, 0.8386, 0.0128], ["C", 0.4976, 0.334, 0.0123], ["C", 0.6634, 0.6688, 0.0111], ["C", 0.8281, 0.9985, 0.0108], ["C", 0.6647, 0.1703, 0.0127], ["C", 0.8314, 0.5022, 0.0134], ["C", 0.9971, 0.8335, 0.0148], ["C", 0.0015, 0.333, 0.0143], ["Si", 0.1664, 0.667, 0.0512], ["Si", 0.3318, 0.9992, 0.0517], ["Si", 0.1661, 0.1664, 0.051], ["Si", 0.3333, 0.5, 0.0509], ["Si", 0.4997, 0.8344, 0.0514], ["Si", 0.4998, 0.3339, 0.051], ["Si", 0.6656, 0.6671, 0.0505], ["Si", 0.8321, 0.9989, 0.0509], ["Si", 0.6661, 0.1675, 0.0515], ["Si", 0.8325, 0.5003, 0.0518], ["Si", 0.9998, 0.8336, 0.0522], ["Si", 0.001, 0.3333, 0.0521], ["C", 0.1667, 0.5, 0.0643], ["C", 0.3333, 0.8333, 0.0643], ["C", 0.1667, 1.0, 0.0643], ["C", 0.3333, 0.3333, 0.0643], ["C", 0.5, 0.6667, 0.0643], ["C", 0.5, 0.1667, 0.0643], ["C", 0.6667, 0.5, 0.0643], ["C", 0.8333, 0.8333, 0.0643], ["C", 0.6667, 1.0, 0.0643], ["C", 0.8333, 0.3333, 0.0643], ["C", 0.0, 0.6667, 0.0643], ["C", 0.0, 0.1667, 0.0643], ["Si", 0.1667, 0.5, 0.103], ["Si", 0.3333, 0.8333, 0.103], ["Si", 0.1667, 1.0, 0.103], ["Si", 0.3333, 0.3333, 0.103], ["Si", 0.5, 0.6667, 0.103], ["Si", 0.5, 0.1667, 0.103], ["Si", 0.6667, 0.5, 0.103], ["Si", 0.8333, 0.8333, 0.103], ["Si", 0.6667, 1.0, 0.103], ["Si", 0.8333, 0.3333, 0.103], ["Si", 0.0, 0.6667, 0.103], ["Si", 0.0, 0.1667, 0.103], ["C", 0.1667, 0.6667, 0.1159], ["C", 0.3333, 0.0, 0.1159], ["C", 0.1667, 0.1667, 0.1159], ["C", 0.3333, 0.5, 0.1159], ["C", 0.5, 0.8333, 0.1159], ["C", 0.5, 0.3333, 0.1159], ["C", 0.6667, 0.6667, 0.1159], ["C", 0.8333, 0.0, 0.1159], ["C", 0.6667, 0.1667, 0.1159], ["C", 0.8333, 0.5, 0.1159], ["C", 0.0, 0.8333, 0.1159], ["C", 0.0, 0.3333, 0.1159], ["Si", 0.1667, 0.6667, 0.1546], ["Si", 0.3333, 0.0, 0.1546], ["Si", 0.1667, 0.1667, 0.1546], ["Si", 0.3333, 0.5, 0.1546], ["Si", 0.5, 0.8333, 0.1546], ["Si", 0.5, 0.3333, 0.1546], ["Si", 0.6667, 0.6667, 0.1546], ["Si", 0.8333, 0.0, 0.1546], ["Si", 0.6667, 0.1667, 0.1546], ["Si", 0.8333, 0.5, 0.1546], ["Si", 0.0, 0.8333, 0.1546], ["Si", 0.0, 0.3333, 0.1546], ["C", 1.0, 0.5, 0.1673], ["C", 0.1667, 0.8333, 0.1673], ["C", 0.0, 0.0, 0.1673], ["C", 0.1667, 0.3333, 0.1673], ["C", 0.3333, 0.6667, 0.1673], ["C", 0.3333, 0.1667, 0.1673], ["C", 0.5, 0.5, 0.1673], ["C", 0.6667, 0.8333, 0.1673], ["C", 0.5, 1.0, 0.1673], ["C", 0.6667, 0.3333, 0.1673], ["C", 0.8333, 0.6667, 0.1673], ["C", 0.8333, 0.1667, 0.1673], ["Si", 1.0, 0.5, 0.2061], ["Si", 0.1667, 0.8333, 0.2061], ["Si", 0.0, 0.0, 0.2061], ["Si", 0.1667, 0.3333, 0.2061], ["Si", 0.3333, 0.6667, 0.2061], ["Si", 0.3333, 0.1667, 0.2061], ["Si", 0.5, 0.5, 0.2061], ["Si", 0.6667, 0.8333, 0.2061], ["Si", 0.5, 1.0, 0.2061], ["Si", 0.6667, 0.3333, 0.2061], ["Si", 0.8333, 0.6667, 0.2061], ["Si", 0.8333, 0.1667, 0.2061], ["C", 0.1667, 0.6667, 0.219], ["C", 0.3333, 0.0, 0.219], ["C", 0.1667, 0.1667, 0.219], ["C", 0.3333, 0.5, 0.219], ["C", 0.5, 0.8333, 0.219], ["C", 0.5, 0.3333, 0.219], ["C", 0.6667, 0.6667, 0.219], ["C", 0.8333, 0.0, 0.219], ["C", 0.6667, 0.1667, 0.219], ["C", 0.8333, 0.5, 0.219], ["C", 0.0, 0.8333, 0.219], ["C", 0.0, 0.3333, 0.219], ["H", 0.1667, 0.6667, 0.2409], ["H", 0.3333, 0.0, 0.2409], ["H", 0.1667, 0.1667, 0.2409], ["H", 0.3333, 0.5, 0.2409], ["H", 0.5, 0.8333, 0.2409], ["H", 0.5, 0.3333, 0.2409], ["H", 0.6667, 0.6667, 0.2409], ["H", 0.8333, 0.0, 0.2409], ["H", 0.6667, 0.1667, 0.2409], ["H", 0.8333, 0.5, 0.2409], ["H", 0.0, 0.8333, 0.2409], ["H", 0.0, 0.3333, 0.2409], ["O", 0.5161, 0.6811, 0.8229], ["O", 0.0509, 0.9831, 0.7364], ["B", 0.6663, 0.5618, 0.6068], ["O", 0.1633, 0.278, 0.9014], ["B", 0.1316, 0.3526, 0.726], ["B", 0.6397, 0.945, 0.8558], ["Ca", 0.001, 0.1609, 0.9389], ["O", 0.4859, 0.0338, 0.9666], ["O", 0.7571, 0.9225, 0.8552], ["O", 0.6683, 0.0378, 0.6325], ["B", 0.088, 0.879, 0.741], ["B", 0.3451, 0.513, 0.6509], ["O", 0.0848, 0.9738, 0.6377], ["B", 0.3567, 0.8122, 0.9107], ["B", 0.565, 0.1293, 0.85], ["O", 0.1291, 0.2313, 0.809], ["B", 0.8353, 0.6471, 0.7555], ["Ca", 0.7354, 0.5101, 0.8758], ["O", 0.5603, 0.4927, 0.836], ["B", 0.4781, 0.7732, 0.9524], ["O", 0.2981, 0.7369, 0.7537], ["Ca", 0.6488, 0.6719, 0.6657], ["B", 0.6003, 0.6471, 0.7651], ["O", 0.986, 0.6202, 0.8835], ["B", 0.3559, 0.6428, 0.7611], ["Ca", 0.0574, 0.5431, 0.7656], ["O", 0.2239, 0.9032, 0.7368], ["O", 0.9828, 0.3519, 0.7978], ["O", 0.4912, 0.4961, 0.9645], ["B", 0.0924, 0.1472, 0.8912], ["B", 0.0563, 0.0537, 0.6198], ["O", 0.9893, 0.9617, 0.9663], ["O", 0.5033, 0.6857, 0.7558], ["O", 0.3316, 0.1711, 0.5949], ["O", 0.536, 0.5077, 0.593], ["O", 0.973, 0.8033, 0.9272], ["O", 0.9834, 0.7429, 0.7498], ["B", 0.0081, 0.832, 0.6452], ["B", 0.9162, 0.3346, 0.9546], ["O", 0.3986, 0.9496, 0.9014], ["O", 0.9539, 0.4609, 0.5951], ["O", 0.7158, 0.5147, 0.6885], ["B", 0.2486, 0.2559, 0.8258], ["O", 0.8293, 0.1968, 0.5917], ["B", 0.2828, 0.4962, 0.6879], ["O", 0.8128, 0.5182, 0.764], ["O", 0.4591, 0.1883, 0.7894], ["O", 0.8818, 0.7648, 0.6576], ["O", 0.4623, 0.0731, 0.8308], ["O", 0.5814, 0.2485, 0.8658], ["O", 0.2331, 0.4781, 0.7139], ["O", 0.8491, 0.1991, 0.9682], ["O", 0.6569, 0.5207, 0.6331], ["O", 0.666, 0.8829, 0.5952], ["O", 0.2579, 0.5209, 0.7724], ["B", 0.9917, 0.8274, 0.9572], ["B", 0.3644, 0.697, 0.6201], ["B", 0.639, 0.3432, 0.9387], ["O", 0.9968, 0.0955, 0.8691], ["Ca", 0.4758, 0.2799, 0.6284], ["O", 0.0026, 0.3432, 0.7345], ["B", 0.3168, 0.843, 0.7345], ["O", 0.5572, 0.3025, 0.7186], ["B", 0.4384, 0.4516, 0.8562], ["O", 0.1728, 0.824, 0.5954], ["O", 0.9303, 0.3366, 0.9281], ["O", 0.3352, 0.1157, 0.8819], ["O", 0.3436, 0.1537, 0.967], ["O", 0.5258, 0.0034, 0.5932], ["O", 0.8037, 0.3027, 0.6322], ["B", 0.1857, 0.7825, 0.621], ["O", 0.5829, 0.5673, 0.7889], ["O", 0.4634, 0.3745, 0.8795], ["B", 0.0647, 0.304, 0.8033], ["O", 0.7283, 0.6855, 0.7509], ["O", 0.8668, 0.6938, 0.9677], ["O", 0.3559, 0.6669, 0.5931], ["O", 0.5906, 0.1804, 0.6584], ["O", 0.3016, 0.3717, 0.8424], ["B", 0.033, 0.0987, 0.7337], ["Ca", 0.8646, 0.5353, 0.6491], ["B", 0.1222, 0.7242, 0.887], ["O", 0.2951, 0.7644, 0.6307], ["B", 0.6343, 0.411, 0.7039], ["O", 0.0749, 0.0364, 0.91], ["O", 0.4581, 0.7936, 0.9252], ["O", 0.2161, 0.7024, 0.9053], ["B", 0.4057, 0.1434, 0.8137], ["O", 0.9803, 0.4673, 0.969], ["O", 0.3199, 0.3908, 0.6343], ["B", 0.8748, 0.2032, 0.7361], ["O", 0.3517, 0.6876, 0.9667], ["O", 0.4147, 0.8902, 0.715], ["O", 0.7455, 0.1924, 0.7356], ["Ca", 0.6394, 0.2927, 0.7629], ["O", 0.0893, 0.1871, 0.629], ["O", 0.7128, 0.4442, 0.9199], ["B", 0.1974, 0.3127, 0.6185], ["O", 0.1755, 0.8654, 0.8776], ["B", 0.4883, 0.6932, 0.85], ["B", 0.8238, 0.3207, 0.6027], ["Ca", 0.5692, 0.097, 0.7022], ["O", 0.6833, 0.3563, 0.9663], ["O", 0.8788, 0.8486, 0.8857], ["O", 0.4155, 0.5154, 0.6788], ["Ca", 0.9547, 0.5711, 0.9299], ["O", 0.9961, 0.0002, 0.5948], ["O", 0.8984, 0.0862, 0.737], ["O", 0.8008, 0.6485, 0.5946], ["O", 0.6145, 0.8299, 0.9643], ["B", 0.6293, 0.9818, 0.6065], ["O", 0.6596, 0.0815, 0.8558], ["O", 0.5153, 0.2119, 0.9325], ["Ca", 0.3478, 0.4281, 0.9288], ["O", 0.077, 0.7499, 0.64], ["O", 0.294, 0.1581, 0.8253], ["O", 0.1677, 0.3293, 0.9655], ["B", 0.3054, 0.977, 0.8865], ["O", 0.1836, 0.3584, 0.5933], ["O", 0.5051, 0.8255, 0.858], ["O", 0.4518, 0.5841, 0.8682], ["O", 0.213, 0.4962, 0.6644], ["O", 0.4361, 0.6526, 0.6377], ["O", 0.1484, 0.2337, 0.7268], ["B", 0.5517, 0.5782, 0.8153], ["B", 0.4565, 0.243, 0.876], ["B", 0.6837, 0.171, 0.6412], ["O", 0.1267, 0.8315, 0.9664], ["B", 0.9779, 0.8922, 0.907], ["O", 0.6872, 0.3249, 0.5931], ["B", 0.8794, 0.958, 0.8694], ["B", 0.446, 0.1282, 0.9551]]}, "structure_after_r2scan": {"lattice_angstrom": [[9.228, 5.328, 0.0], [-9.228, 5.328, 0.0], [0.0, 0.0, 48.871]], "sites_fractional": [["Si", 0.9919, 0.4917, 0.5623], ["Si", 0.1685, 0.8317, 0.5618], ["Si", 0.001, 0.0011, 0.5609], ["Si", 0.1681, 0.3323, 0.5606], ["Si", 0.3357, 0.6644, 0.5609], ["Si", 0.3334, 0.1667, 0.5622], ["Si", 0.5076, 0.501, 0.5602], ["Si", 0.6663, 0.8405, 0.5611], ["Si", 0.5031, 0.9993, 0.56], ["Si", 0.6674, 0.3292, 0.5595], ["Si", 0.8307, 0.6658, 0.5605], ["Si", 0.8352, 0.1704, 0.5588], ["C", 0.1642, 0.6616, 0.5501], ["C", 0.3341, 0.9988, 0.5491], ["C", 0.1672, 0.1659, 0.5481], ["C", 0.3371, 0.4988, 0.5486], ["C", 0.4982, 0.8314, 0.5474], ["C", 0.5013, 0.3318, 0.548], ["C", 0.6682, 0.6728, 0.5481], ["C", 0.8351, 0.0018, 0.5481], ["C", 0.6662, 0.1647, 0.5461], ["C", 0.8326, 0.5002, 0.5477], ["C", 0.0011, 0.8324, 0.5492], ["C", 0.0036, 0.3352, 0.5474], ["Si", 0.1656, 0.6651, 0.5101], ["Si", 0.3335, 0.9999, 0.5098], ["Si", 0.1667, 0.1665, 0.5095], ["Si", 0.3342, 0.4996, 0.5095], ["Si", 0.4996, 0.8327, 0.5091], ["Si", 0.5, 0.3326, 0.5094], ["Si", 0.6667, 0.6682, 0.5093], ["Si", 0.8336, 0.0003, 0.5093], ["Si", 0.6661, 0.1661, 0.5085], ["Si", 0.8334, 0.5001, 0.5093], ["Si", 0.0002, 0.833, 0.5097], ["Si", 0.0009, 0.334, 0.5091], ["C", 0.1667, 0.5, 0.4965], ["C", 0.3333, 0.8333, 0.4965], ["C", 0.1667, 1.0, 0.4965], ["C", 0.3333, 0.3333, 0.4965], ["C", 0.5, 0.6667, 0.4965], ["C", 0.5, 0.1667, 0.4965], ["C", 0.6667, 0.5, 0.4965], ["C", 0.8333, 0.8333, 0.4965], ["C", 0.6667, 1.0, 0.4965], ["C", 0.8333, 0.3333, 0.4965], ["C", 0.0, 0.6667, 0.4965], ["C", 0.0, 0.1667, 0.4965], ["Si", 0.1667, 0.5, 0.4577], ["Si", 0.3333, 0.8333, 0.4577], ["Si", 0.1667, 1.0, 0.4577], ["Si", 0.3333, 0.3333, 0.4577], ["Si", 0.5, 0.6667, 0.4577], ["Si", 0.5, 0.1667, 0.4577], ["Si", 0.6667, 0.5, 0.4577], ["Si", 0.8333, 0.8333, 0.4577], ["Si", 0.6667, 1.0, 0.4577], ["Si", 0.8333, 0.3333, 0.4577], ["Si", 0.0, 0.6667, 0.4577], ["Si", 0.0, 0.1667, 0.4577], ["C", 0.1667, 0.6667, 0.4448], ["C", 0.3333, 0.0, 0.4448], ["C", 0.1667, 0.1667, 0.4448], ["C", 0.3333, 0.5, 0.4448], ["C", 0.5, 0.8333, 0.4448], ["C", 0.5, 0.3333, 0.4448], ["C", 0.6667, 0.6667, 0.4448], ["C", 0.8333, 0.0, 0.4448], ["C", 0.6667, 0.1667, 0.4448], ["C", 0.8333, 0.5, 0.4448], ["C", 0.0, 0.8333, 0.4448], ["C", 0.0, 0.3333, 0.4448], ["Si", 0.1667, 0.6667, 0.4062], ["Si", 0.3333, 0.0, 0.4062], ["Si", 0.1667, 0.1667, 0.4062], ["Si", 0.3333, 0.5, 0.4062], ["Si", 0.5, 0.8333, 0.4062], ["Si", 0.5, 0.3333, 0.4062], ["Si", 0.6667, 0.6667, 0.4062], ["Si", 0.8333, 0.0, 0.4062], ["Si", 0.6667, 0.1667, 0.4062], ["Si", 0.8333, 0.5, 0.4062], ["Si", 0.0, 0.8333, 0.4062], ["Si", 0.0, 0.3333, 0.4062], ["C", 1.0, 0.5, 0.3934], ["C", 0.1667, 0.8333, 0.3934], ["C", 0.0, 0.0, 0.3934], ["C", 0.1667, 0.3333, 0.3934], ["C", 0.3333, 0.6667, 0.3934], ["C", 0.3333, 0.1667, 0.3934], ["C", 0.5, 0.5, 0.3934], ["C", 0.6667, 0.8333, 0.3934], ["C", 0.5, 1.0, 0.3934], ["C", 0.6667, 0.3333, 0.3934], ["C", 0.8333, 0.6667, 0.3934], ["C", 0.8333, 0.1667, 0.3934], ["Si", 1.0, 0.5, 0.3547], ["Si", 0.1667, 0.8333, 0.3547], ["Si", 0.0, 0.0, 0.3547], ["Si", 0.1667, 0.3333, 0.3547], ["Si", 0.3333, 0.6667, 0.3547], ["Si", 0.3333, 0.1667, 0.3547], ["Si", 0.5, 0.5, 0.3547], ["Si", 0.6667, 0.8333, 0.3547], ["Si", 0.5, 1.0, 0.3547], ["Si", 0.6667, 0.3333, 0.3547], ["Si", 0.8333, 0.6667, 0.3547], ["Si", 0.8333, 0.1667, 0.3547], ["C", 0.1667, 0.6667, 0.3418], ["C", 0.3333, 0.0, 0.3418], ["C", 0.1667, 0.1667, 0.3418], ["C", 0.3333, 0.5, 0.3418], ["C", 0.5, 0.8333, 0.3418], ["C", 0.5, 0.3333, 0.3418], ["C", 0.6667, 0.6667, 0.3418], ["C", 0.8333, 0.0, 0.3418], ["C", 0.6667, 0.1667, 0.3418], ["C", 0.8333, 0.5, 0.3418], ["C", 0.0, 0.8333, 0.3418], ["C", 0.0, 0.3333, 0.3418], ["H", 0.1667, 0.6667, 0.3199], ["H", 0.3333, 0.0, 0.3199], ["H", 0.1667, 0.1667, 0.3199], ["H", 0.3333, 0.5, 0.3199], ["H", 0.5, 0.8333, 0.3199], ["H", 0.5, 0.3333, 0.3199], ["H", 0.6667, 0.6667, 0.3199], ["H", 0.8333, 0.0, 0.3199], ["H", 0.6667, 0.1667, 0.3199], ["H", 0.8333, 0.5, 0.3199], ["H", 0.0, 0.8333, 0.3199], ["H", 0.0, 0.3333, 0.3199], ["Si", 0.9966, 0.4948, 0.0024], ["Si", 0.1596, 0.8328, 1.0], ["Si", 0.9976, 0.9935, 0.0002], ["Si", 0.168, 0.3347, 0.9992], ["Si", 0.3347, 0.6679, 0.0008], ["Si", 0.3328, 0.1639, 0.0003], ["Si", 0.4974, 0.4991, 0.9974], ["Si", 0.6583, 0.8317, 0.999], ["Si", 0.4952, 0.0037, 0.0005], ["Si", 0.6667, 0.3378, 0.9997], ["Si", 0.8355, 0.6702, 0.0005], ["Si", 0.8347, 0.1714, 0.0014], ["C", 0.1652, 0.6664, 0.0117], ["C", 0.3282, 0.9968, 0.0135], ["C", 0.165, 0.1647, 0.0117], ["C", 0.3331, 0.5009, 0.0126], ["C", 0.4979, 0.8373, 0.0131], ["C", 0.4985, 0.3335, 0.0123], ["C", 0.665, 0.6675, 0.0114], ["C", 0.8302, 0.999, 0.011], ["C", 0.6656, 0.1689, 0.0125], ["C", 0.8322, 0.5015, 0.0133], ["C", 0.9982, 0.833, 0.0148], ["C", 0.0017, 0.3324, 0.0145], ["Si", 0.1666, 0.6668, 0.0513], ["Si", 0.3319, 0.999, 0.0517], ["Si", 0.1665, 0.1662, 0.051], ["Si", 0.3333, 0.4998, 0.0511], ["Si", 0.4998, 0.8342, 0.0516], ["Si", 0.4999, 0.3338, 0.051], ["Si", 0.6661, 0.6667, 0.0507], ["Si", 0.8325, 0.9992, 0.051], ["Si", 0.6662, 0.1672, 0.0514], ["Si", 0.8326, 0.5002, 0.0517], ["Si", 0.9999, 0.8335, 0.0522], ["Si", 0.0008, 0.3332, 0.0522], ["C", 0.1667, 0.5, 0.0643], ["C", 0.3333, 0.8333, 0.0643], ["C", 0.1667, 1.0, 0.0643], ["C", 0.3333, 0.3333, 0.0643], ["C", 0.5, 0.6667, 0.0643], ["C", 0.5, 0.1667, 0.0643], ["C", 0.6667, 0.5, 0.0643], ["C", 0.8333, 0.8333, 0.0643], ["C", 0.6667, 1.0, 0.0643], ["C", 0.8333, 0.3333, 0.0643], ["C", 0.0, 0.6667, 0.0643], ["C", 0.0, 0.1667, 0.0643], ["Si", 0.1667, 0.5, 0.103], ["Si", 0.3333, 0.8333, 0.103], ["Si", 0.1667, 1.0, 0.103], ["Si", 0.3333, 0.3333, 0.103], ["Si", 0.5, 0.6667, 0.103], ["Si", 0.5, 0.1667, 0.103], ["Si", 0.6667, 0.5, 0.103], ["Si", 0.8333, 0.8333, 0.103], ["Si", 0.6667, 1.0, 0.103], ["Si", 0.8333, 0.3333, 0.103], ["Si", 0.0, 0.6667, 0.103], ["Si", 0.0, 0.1667, 0.103], ["C", 0.1667, 0.6667, 0.1159], ["C", 0.3333, 0.0, 0.1159], ["C", 0.1667, 0.1667, 0.1159], ["C", 0.3333, 0.5, 0.1159], ["C", 0.5, 0.8333, 0.1159], ["C", 0.5, 0.3333, 0.1159], ["C", 0.6667, 0.6667, 0.1159], ["C", 0.8333, 0.0, 0.1159], ["C", 0.6667, 0.1667, 0.1159], ["C", 0.8333, 0.5, 0.1159], ["C", 0.0, 0.8333, 0.1159], ["C", 0.0, 0.3333, 0.1159], ["Si", 0.1667, 0.6667, 0.1546], ["Si", 0.3333, 0.0, 0.1546], ["Si", 0.1667, 0.1667, 0.1546], ["Si", 0.3333, 0.5, 0.1546], ["Si", 0.5, 0.8333, 0.1546], ["Si", 0.5, 0.3333, 0.1546], ["Si", 0.6667, 0.6667, 0.1546], ["Si", 0.8333, 0.0, 0.1546], ["Si", 0.6667, 0.1667, 0.1546], ["Si", 0.8333, 0.5, 0.1546], ["Si", 0.0, 0.8333, 0.1546], ["Si", 0.0, 0.3333, 0.1546], ["C", 1.0, 0.5, 0.1673], ["C", 0.1667, 0.8333, 0.1673], ["C", 0.0, 0.0, 0.1673], ["C", 0.1667, 0.3333, 0.1673], ["C", 0.3333, 0.6667, 0.1673], ["C", 0.3333, 0.1667, 0.1673], ["C", 0.5, 0.5, 0.1673], ["C", 0.6667, 0.8333, 0.1673], ["C", 0.5, 1.0, 0.1673], ["C", 0.6667, 0.3333, 0.1673], ["C", 0.8333, 0.6667, 0.1673], ["C", 0.8333, 0.1667, 0.1673], ["Si", 1.0, 0.5, 0.2061], ["Si", 0.1667, 0.8333, 0.2061], ["Si", 0.0, 0.0, 0.2061], ["Si", 0.1667, 0.3333, 0.2061], ["Si", 0.3333, 0.6667, 0.2061], ["Si", 0.3333, 0.1667, 0.2061], ["Si", 0.5, 0.5, 0.2061], ["Si", 0.6667, 0.8333, 0.2061], ["Si", 0.5, 1.0, 0.2061], ["Si", 0.6667, 0.3333, 0.2061], ["Si", 0.8333, 0.6667, 0.2061], ["Si", 0.8333, 0.1667, 0.2061], ["C", 0.1667, 0.6667, 0.219], ["C", 0.3333, 0.0, 0.219], ["C", 0.1667, 0.1667, 0.219], ["C", 0.3333, 0.5, 0.219], ["C", 0.5, 0.8333, 0.219], ["C", 0.5, 0.3333, 0.219], ["C", 0.6667, 0.6667, 0.219], ["C", 0.8333, 0.0, 0.219], ["C", 0.6667, 0.1667, 0.219], ["C", 0.8333, 0.5, 0.219], ["C", 0.0, 0.8333, 0.219], ["C", 0.0, 0.3333, 0.219], ["H", 0.1667, 0.6667, 0.2409], ["H", 0.3333, 0.0, 0.2409], ["H", 0.1667, 0.1667, 0.2409], ["H", 0.3333, 0.5, 0.2409], ["H", 0.5, 0.8333, 0.2409], ["H", 0.5, 0.3333, 0.2409], ["H", 0.6667, 0.6667, 0.2409], ["H", 0.8333, 0.0, 0.2409], ["H", 0.6667, 0.1667, 0.2409], ["H", 0.8333, 0.5, 0.2409], ["H", 0.0, 0.8333, 0.2409], ["H", 0.0, 0.3333, 0.2409], ["O", 0.5752, 0.6821, 0.8258], ["O", 0.0445, 0.8958, 0.737], ["B", 0.6765, 0.5647, 0.607], ["O", 0.1876, 0.29, 0.9035], ["B", 0.1216, 0.2611, 0.7232], ["B", 0.6921, 0.9519, 0.8538], ["Ca", 0.0097, 0.1611, 0.939], ["O", 0.4838, 0.0227, 0.9668], ["O", 0.8188, 0.9502, 0.85], ["O", 0.6692, 0.0226, 0.6324], ["B", 0.0768, 0.789, 0.7412], ["B", 0.3382, 0.4946, 0.6512], ["O", 0.9897, 0.928, 0.6404], ["B", 0.3747, 0.7898, 0.9103], ["B", 0.5931, 0.1205, 0.8468], ["O", 0.1874, 0.2379, 0.8073], ["B", 0.8168, 0.5551, 0.7523], ["Ca", 0.7543, 0.4742, 0.8757], ["O", 0.6106, 0.4891, 0.8394], ["B", 0.4896, 0.7659, 0.9533], ["O", 0.2867, 0.6424, 0.7548], ["Ca", 0.6538, 0.6298, 0.6728], ["B", 0.6067, 0.5833, 0.7664], ["O", 0.9982, 0.6004, 0.886], ["B", 0.3512, 0.56, 0.7634], ["Ca", 0.0324, 0.462, 0.7614], ["O", 0.213, 0.8099, 0.7393], ["O", 0.0181, 0.3189, 0.794], ["O", 0.4911, 0.4986, 0.9649], ["B", 0.1279, 0.1605, 0.8925], ["B", 0.0313, 0.0306, 0.6205], ["O", 0.9913, 0.9626, 0.9665], ["O", 0.4943, 0.6031, 0.7577], ["O", 0.3326, 0.1708, 0.5948], ["O", 0.5442, 0.5042, 0.5935], ["O", 0.9812, 0.8085, 0.9273], ["O", 0.9673, 0.6503, 0.7478], ["B", 0.9792, 0.805, 0.6499], ["B", 0.9257, 0.3347, 0.9546], ["O", 0.4164, 0.9276, 0.9016], ["O", 0.9506, 0.4544, 0.5957], ["O", 0.6946, 0.442, 0.6875], ["B", 0.2987, 0.2704, 0.8249], ["O", 0.8271, 0.1907, 0.5916], ["B", 0.2767, 0.4422, 0.6885], ["O", 0.79, 0.4226, 0.7591], ["O", 0.4387, 0.149, 0.7842], ["O", 0.8881, 0.7241, 0.6696], ["O", 0.5077, 0.0759, 0.8244], ["O", 0.5941, 0.224, 0.8644], ["O", 0.2303, 0.3923, 0.7144], ["O", 0.8541, 0.1984, 0.9679], ["O", 0.6726, 0.5247, 0.6336], ["O", 0.6652, 0.8736, 0.5947], ["O", 0.2567, 0.4342, 0.776], ["B", 0.9959, 0.8302, 0.9575], ["B", 0.3473, 0.6829, 0.6212], ["B", 0.639, 0.3324, 0.9387], ["O", 0.0514, 0.1123, 0.8681], ["Ca", 0.4892, 0.2812, 0.626], ["O", 0.9919, 0.2518, 0.731], ["B", 0.3131, 0.7596, 0.7368], ["O", 0.5516, 0.2165, 0.7158], ["B", 0.4761, 0.4468, 0.858], ["O", 0.1699, 0.8277, 0.5955], ["O", 0.9447, 0.3394, 0.9281], ["O", 0.3504, 0.0898, 0.8809], ["O", 0.3484, 0.1505, 0.9669], ["O", 0.5268, 0.9974, 0.5935], ["O", 0.7938, 0.2877, 0.6323], ["B", 0.1727, 0.7785, 0.6206], ["O", 0.6245, 0.5505, 0.7925], ["O", 0.4762, 0.349, 0.8785], ["B", 0.1449, 0.3265, 0.7947], ["O", 0.7137, 0.5982, 0.7481], ["O", 0.8695, 0.6944, 0.9675], ["O", 0.3512, 0.6604, 0.5941], ["O", 0.5798, 0.1514, 0.6582], ["O", 0.3508, 0.391, 0.8406], ["B", 0.0245, 0.0088, 0.7319], ["Ca", 0.874, 0.5153, 0.6501], ["B", 0.1368, 0.7001, 0.8883], ["O", 0.2745, 0.7494, 0.631], ["B", 0.6215, 0.3283, 0.7013], ["O", 0.1014, 0.0469, 0.9114], ["O", 0.4722, 0.7667, 0.9251], ["O", 0.2365, 0.6778, 0.9045], ["B", 0.4303, 0.1371, 0.8109], ["O", 0.9826, 0.4664, 0.9691], ["O", 0.3255, 0.3838, 0.6329], ["B", 0.8641, 0.1109, 0.7321], ["O", 0.3588, 0.6855, 0.9669], ["O", 0.4182, 0.818, 0.719], ["O", 0.735, 0.1, 0.7308], ["Ca", 0.6217, 0.191, 0.7604], ["O", 0.1095, 0.1673, 0.6305], ["O", 0.7167, 0.4315, 0.9198], ["B", 0.2024, 0.2944, 0.6179], ["O", 0.1905, 0.8409, 0.8786], ["B", 0.546, 0.6942, 0.8532], ["B", 0.8196, 0.3125, 0.6026], ["Ca", 0.5544, 0.0159, 0.6973], ["O", 0.6814, 0.353, 0.9664], ["O", 0.9157, 0.8662, 0.8841], ["O", 0.4146, 0.489, 0.6783], ["Ca", 0.9473, 0.5732, 0.9326], ["O", 0.9929, 0.9952, 0.5941], ["O", 0.8884, 0.9942, 0.7334], ["O", 0.8075, 0.6521, 0.5943], ["O", 0.6236, 0.8287, 0.9653], ["B", 0.6275, 0.9693, 0.6061], ["O", 0.6925, 0.079, 0.8519], ["O", 0.5198, 0.1992, 0.9326], ["Ca", 0.3366, 0.4648, 0.9324], ["O", 0.0643, 0.7483, 0.6395], ["O", 0.3584, 0.1822, 0.8283], ["O", 0.1661, 0.3335, 0.9661], ["B", 0.3216, 0.9537, 0.8868], ["O", 0.17, 0.3367, 0.594], ["O", 0.5676, 0.8275, 0.861], ["O", 0.5003, 0.5818, 0.8708], ["O", 0.2012, 0.4524, 0.667], ["O", 0.4122, 0.6381, 0.6402], ["O", 0.1389, 0.1428, 0.7242], ["B", 0.6024, 0.5732, 0.819], ["B", 0.4676, 0.2189, 0.8739], ["B", 0.6779, 0.1523, 0.641], ["O", 0.1292, 0.8317, 0.9667], ["B", 0.0026, 0.9037, 0.9072], ["O", 0.685, 0.3197, 0.593], ["B", 0.9314, 0.977, 0.8667], ["B", 0.4471, 0.1194, 0.9552]]}, "definitions": "The barrier for holes is the channel's valence edge less the insulator's, and that for electrons is the insulator's conduction edge less the channel's. By our own rule, the glass's valence edge passes over one filled level for every 20 anions, which in oxides usually puts it 0.2 to 0.7 eV under the highest, and with nitrogen can put it further. Its conduction edge passes over up to as many empty levels that are spread over fewer than ten atoms.", "run_times": ["r²SCAN and HSE06 on the channel's crystal (8 atoms): 8 s on 16 vCPUs (Intel Xeon).", "melt, quench and vibrations of the glass with PET-MAD, 6 runs (132 atoms): 2,603 to 2,771 s each on 4 vCPUs (AMD EPYC).", "r²SCAN relaxation of the glass in the DFT code, 6 runs (132 atoms): 469 to 1,040 s each on 16 vCPUs (Intel Xeon).", "levels of the glass in the DFT code, once with HSE06 and twice with dielectric-dependent PBE0, 6 runs (132 atoms): 248 to 482 s each on 16 vCPUs (AMD EPYC, Intel Xeon).", "melt and quench of the insulator on the channel with PET-MAD, 10 runs (300 atoms): 703 to 1,943 s each on 16 vCPUs (AMD EPYC, Intel Xeon).", "r²SCAN relaxation of the stack in the DFT code, 10 runs (396 atoms): 259 to 639 s each on 16 vCPUs (AMD EPYC, Intel Xeon)."]}